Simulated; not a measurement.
{"formula": "NaMnF3", "space_group": "Pnma", "property": "the elastic constants, and the bulk, shear and Young's moduli", "method": {"name": "small strains, starting from the crystal as relaxed in optB86b-vdW", "program": "VASP 6.6.1", "run_in": "optB86b-vdW", "as_run": ["VASP strained the relaxed crystal, in optB86b-vdW."], "in_general": "The cell is strained slightly along each independent direction, its atoms are relaxed, and the elastic constants are read from the stresses, in the ground state's own method and magnetic order. The moduli are Hill's means for a dense polycrystal at 0 K. They say how a perfect crystal gives at first, and nothing of when it yields or breaks. Our DFT code, VASP or ABINIT gives the forces and stresses, and our own scripts fit the constants to them. Outside our DFT code they also relax the atoms, and they correct VASP's stress for its cutoff."}, "notes": ["VASP strained the relaxed crystal, in optB86b-vdW."], "values": {"bulk_modulus_in_GPa": 64, "shear_modulus_in_GPa": 26, "Young's_modulus_in_GPa": 69}, "structure": {"cell": {"a": 5.772, "b": 7.987, "c": 5.513}, "sites": [["Na", "4c", 0.0614, 0.25, 0.5181], ["Mn", "4a", 0, 0, 0], ["F", "4c", 0.4469, 0.25, 0.3792], ["F", "8d", 0.1963, 0.5635, 0.3089]], "relaxed_in": "optB86b-vdW", "starting_structure": "a measured one from the Crystallography Open Database"}, "notes_on_the_results": {"notes": ["Elastic constants in GPa (atoms relaxed under strains of about 1%, x along a and y in the plane of a and b): C₁₁ = 118, C₁₂ = 44.8, C₁₃ = 54.0, C₂₂ = 100, C₂₃ = 39.7, C₃₃ = 90.5, C₄₄ = 20.6, C₅₅ = 29.0, C₆₆ = 26.5.", "A polycrystal, by Hill's mean: bulk modulus 64.4 GPa, shear modulus 26.2 GPa, Young's modulus 69.3 GPa, Poisson's ratio 0.32."]}, "run_times": {"this_calculation": ["The learned potential PET-OMat, finite-difference Hessian to precondition DFT's relaxation, 7 runs (20 atoms): 10 to 15 s each on 4 vCPUs (AMD EPYC), summing to 78 s.", "VASP, optB86b-vdW relaxation in a fixed cell for the elastic constants, 7 runs (20 atoms, 72 k-points, spin-polarised): from 4.5 min (2 steps) to 13 min (3 steps) on 32 vCPUs, summing to 66 min.", "Together these used 35 vCPU-hours."]}}